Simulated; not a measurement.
{"formula": "Ba2LaPdO6", "space_group": "Fm-3m", "property": "Bader charges", "method": {"name": "r²SCAN, with Bader's analysis of the density", "program": "our DFT code", "known_error": "In our tests on over 100 crystals, our DFT code's and VASP's mean charges of an element differed by 0.01 e in the median, and by about 0.3 e at most, in perchlorates, where our DFT code's match a calculation with all the electrons."}, "notes": ["A Bader charge is not an oxidation state: in a salt it's usually smaller, and in an alloy it also counts how the atoms share the space.", "Our own script averages the atoms' charges, and gives any maximum of the density on a bond between two like atoms of a non-metal or metalloid to those atoms.", "Electrons between the atoms, as in an electride, count as an atom's unless the density has a maximum there.", "The remaining notes are on the crystal's structure and ground state.", "Without a U, r²SCAN can turn an insulating oxide or halide with moments into a metal.", "r²SCAN can give a metal moments that are too large, or that the real one lacks, and can choose the wrong order."], "caution": "The crystal's structure or ground state is in some doubt; see the notes after the results.", "structure": {"cell": {"a": 8.561}, "sites": [["Ba", "8c", 0.25, 0.25, 0.25], ["La", "4a", 0, 0, 0], ["Pd", "4b", 0.5, 0.5, 0.5], ["O", "24e", 0.2702, 0, 0]], "relaxed_in": "r²SCAN", "starting_structure": "a calculated one from the Alexandria database"}, "values": {"mean_charges_e": {"Ba": 1.59, "La": 2.05, "Pd": 1.65, "O": -1.15}, "mean_basin_volumes_Å3": {"Ba": 23.9, "La": 16.8, "Pd": 10.2, "O": 13.7}}, "ground_state": {"method": "r²SCAN", "program": "our DFT code", "energy_above_hull_meV_per_atom": 58, "magnetic_order": "ferromagnetic"}, "notes_on_the_results": {"notes": ["The remaining notes are on the crystal's structure and ground state.", "The Pd ions lie on a symmetry axis and, by a rough count from the net moment, may have their d level partly filled. Uniform strains that split it led to no clearly lower state, but no run started from a Jahn–Teller distortion that alternates from ion to ion. So r²SCAN could have missed a gap that needs such a distortion, or an order of the orbitals or charges."]}, "run_times": {"this_property": ["Our DFT code, r²SCAN single point with Bader charges (10 atoms, 8×8×8 k-mesh, spin-polarised): 28 s on 4 vCPUs (AMD EPYC)."]}}